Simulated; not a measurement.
{"formula": "Sb2S3", "space_group": "Pnma", "property": "the elastic constants, and the bulk, shear and Young's moduli", "method": {"name": "small strains, starting from the crystal as relaxed in rVV10", "program": "VASP 6.6.1", "run_in": "rVV10", "as_run": ["VASP strained the relaxed crystal, in rVV10."], "by_quantity": ["bulk modulus: rVV10, Hill's mean"], "in_general": "The cell is strained slightly along each independent direction, its atoms are relaxed, and the elastic constants are read from the stresses, in the ground state's own method and magnetic order. The moduli are Hill's means for a dense polycrystal at 0 K. They say how a perfect crystal gives at first, and nothing of when it yields or breaks. Our DFT code, VASP or ABINIT gives the forces and stresses, and our own scripts fit the constants to them. Outside our DFT code they also relax the atoms, and they correct VASP's stress for its cutoff.", "caveats": ["The moduli of chains, molecules or separate atoms can depend strongly on how dispersion forces are treated. In our tests on seven such crystals, rVV10 multiplied r²SCAN's bulk modulus by 1.0 to 2.1, most in a noble gas and least in those with hydrogen bonds."]}, "notes": ["VASP strained the relaxed crystal, in rVV10.", "The moduli of chains, molecules or separate atoms can depend strongly on how dispersion forces are treated. In our tests on seven such crystals, rVV10 multiplied r²SCAN's bulk modulus by 1.0 to 2.1, most in a noble gas and least in those with hydrogen bonds."], "caution": "Some of these results are doubtful; see the notes after them.", "values": {"bulk_modulus_in_GPa": 31, "shear_modulus_in_GPa": 14, "Young's_modulus_in_GPa": 37}, "structure": {"cell": {"a": 11.5, "b": 3.928, "c": 11.28}, "sites": [["Sb", "4c", 0.0266, 0.25, 0.1729], ["Sb", "4c", 0.3498, 0.25, 0.9638], ["S", "4c", 0.0506, 0.25, 0.6254], ["S", "4c", 0.2093, 0.25, 0.308], ["S", "4c", 0.3758, 0.25, 0.5592]], "relaxed_in": "rVV10", "starting_structure": "a measured one from the Crystallography Open Database"}, "notes_on_the_results": {"notes": ["Elastic constants in GPa (atoms relaxed under strains of about 1%, x along a and y in the plane of a and b): C₁₁ = 36.1, C₁₂ = 19.2, C₁₃ = 17.7, C₂₂ = 88.8, C₂₃ = 26.0, C₃₃ = 49.8, C₄₄ = 28.3, C₅₅ = 14.2, C₆₆ = 5.2.", "A polycrystal, by Hill's mean: bulk modulus 31.0 GPa, shear modulus 14.4 GPa, Young's modulus 37.4 GPa, Poisson's ratio 0.30. The crystal is so anisotropic that the mean is only a rough guide, since Reuss's and Voigt's bounds put the shear modulus between 11.8 and 17.0 GPa."]}, "run_times": {"this_calculation": ["The learned potential PET-OMat, finite-difference Hessian to precondition DFT's relaxation, 7 runs (20 atoms): 9 to 13 s each on 4 vCPUs, summing to 78 s.", "VASP, rVV10 relaxation in a fixed cell for the elastic constants, 7 runs (20 atoms, 40 k-points): from 5.0 min (2 steps) to 16 min (5 steps) on 32 vCPUs, summing to 61 min.", "Together these used 32 vCPU-hours."]}}